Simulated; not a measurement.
{"formula": "SrSe", "space_group": "Fm-3m", "property": "relaxed structure and ground state", "method": {"name": "r²SCAN+D3", "program": "dft", "in_general": "The crystal is relaxed with density functional theory in a plane-wave PAW code, using r²SCAN+D3, with spin. That is r²SCAN, a meta-GGA functional, with the D3(BJ) correction for dispersion forces. DFT starts from a learned potential's guess (PET-MAD or PET-OMat) where that lies near the starting structure, and from the starting structure too where the guess goes far. A few collinear magnetic orders are tried wherever a moment survives, and the relaxation keeps the starting symmetry unless such an order lowers it. All this is at 0 K, for perfectly ordered crystals, without zero-point energy, spin–orbit coupling or a Hubbard U. D3 adds an attraction between pairs of atoms, whose strength goes by their elements and their numbers of neighbours. It is used with Becke–Johnson damping and without its three-body term. D4 has one, but its pair terms differ too, since they depend on charges and have other fitted numbers. In the binding between layers, chains or molecules, that difference outweighed the triples in about half of 38 crystals that we compared. For some elements the pairs' strength can change abruptly with the number of neighbours, which put steps of up to 75 meV per atom in the energies of their measured crystals as we scaled the cells. Such steps turned up with Cr, Mn, Fe, Co, Ni, Ge, Mo, Tc, Ru, Pd, In, Sn, W, Re, Tl and Pb, though seldom with some of them."}, "values": {"volume_Å3_per_atom": 30.33, "density_g_per_cm3": 4.56, "formation_energy_eV_per_atom": -2.409, "band_gap_eV": 2.63, "least_direct_gap_eV": 3.22, "magnetic_order": "none"}, "structure": {"cell": {"a": 6.237}, "sites": [["Sr", "4a", 0, 0, 0], ["Se", "4b", 0.5, 0.5, 0.5]], "relaxed_in": "r²SCAN+D3", "starting_structure": "a measured one from the Crystallography Open Database", "before_relaxation": {"space_group": "Fm-3m", "cell": {"a": 6.23}, "sites": [["Sr", "4a", 0, 0, 0], ["Se", "4b", 0.5, 0.5, 0.5]]}}, "measured": ["Measured at an unlisted temperature: a = 6.230 Å (Wyckoff, Crystal Structures, volume 1, 1963; COD 9008729). The relaxed volume is 0.3% larger."], "notes_on_the_results": {"notes": ["Relaxed SrSe: space group Fm-3m, 2 atoms in the primitive cell, 30.33 Å³ per atom, 4.56 g/cm³", "Neighbours: Sr has 6 Se at 3.12 Å [SrSe₆ octahedron]. Se has 6 Sr at 3.12 Å.", "Formation energy: −2.409 eV per atom, from fcc Sr (space group Fm-3m, ferromagnetic in r²SCAN+D3, unlike the real metal; the moments lower it by about 8 meV per atom) and trigonal Se (space group P3_121).", "Magnetism: no moments survive from a start with parallel spins.", "Band gap (r²SCAN+D3): 2.63 eV, indirect, from Γ to X. The least direct gap is 3.22 eV, at X."]}, "run_times": {"this_calculation": ["r²SCAN+D3 single point, 2 runs (2 atoms): 4 s (9×9×9 k-mesh) and 5 s (5×5×5 k-mesh, spin-polarised) on 4 vCPUs (Intel Xeon).", "r²SCAN+D3 relaxation (2 atoms, 5×5×5 k-mesh, 4 steps): 5 s on 4 vCPUs (Intel Xeon).", "r²SCAN+D3 single point with band energies, 2 runs (2 atoms, 5×5×5 k-mesh): 1 s (bands at 6 k-points) and 2 s (bands at 46 k-points) on 4 vCPUs (Intel Xeon).", "s-dftd3, D3 dispersion energies at several volumes (2 atoms): 1 s on 4 vCPUs (AMD EPYC).", "Together these used 72 vCPU-seconds."]}}